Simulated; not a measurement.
{"formula": "MnTi4N5", "space_group": "I4/m", "property": "altermagnetism and spin splitting", "method": {"name": "r²SCAN", "program": "dft", "known_error": "Its classing of a given order agreed with a second analysis for all 137 antiferromagnets in our tests, so it is as sure as the calculated order and structure."}, "notes": ["The remaining notes are on the crystal's structure and ground state.", "r²SCAN can give a metal moments that are too large, or that the real one lacks, and can choose the wrong order."], "structure": {"cell": {"a": 6.726, "c": 4.213}, "sites": [["Mn", "2a", 0, 0, 0], ["Ti", "8h", 0.1995, 0.3937, 0], ["N", "2b", 0, 0, 0.5], ["N", "8h", 0.1001, 0.6947, 0]], "relaxed_in": "r²SCAN", "starting_structure": "a calculated one from the Alexandria database"}, "values": {"is_altermagnet": false, "largest_spin_moment_within_a_sphere_μB": 3.54}, "ground_state": {"method": "r²SCAN", "program": "dft", "energy_above_hull_meV_per_atom": 21, "magnetic_order": "antiferromagnetic"}, "notes_on_the_results": {"notes": ["In the calculated order, spins are parallel out to 4.21 Å, and opposed in half of the Mn–Mn pairs at 5.20 Å and in all at 6.73 Å. The real crystal's pattern can be another.", "It isn't an altermagnet, since a translation takes one spin's atoms to the other's, which makes the two spins' bands the same at every k-point. None of the orders that were searched is one."]}}